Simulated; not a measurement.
{"formula": "Ag8BiSe6", "space_group": "R-3", "property": "relaxed structure and formation energy", "method": {"name": "r²SCAN", "program": "our DFT code", "known_error": "On compounds other than oxides and halides in our tests, it missed measured formation enthalpies by 0.06 eV per atom and volumes by 1.6% on average. Its competing phases and elements may have used any of our builds. Put on one zero, their energies agreed within 0.13 meV per atom in nine of ten, but about one magnetic run in fifty ended in another state."}, "notes": ["The values with spin–orbit coupling rest on a further run, with no atom moved. All the others leave it out. In our tests on six compounds, our DFT code and VASP differed by 0.01 eV per atom on average in the coupling's effect on the formation energy.", "The hull is built from a list of measured and predicted phases of these elements, in the same method. Most of those were relaxed by a learned potential and then loosely by DFT, which in a few left the potential's cell as it was.", "In our tests the cohesive energies of 22 transition metals missed by 0.4 eV per atom on average, and a compound carries its elements' errors in proportion.", "Without spin–orbit coupling, which lowers free atoms of Tl, Pb, Bi and Po, the cohesive energy is too high.", "The states at the Fermi level are averaged over about 0.1 eV.", "A label such as Ag1 counts that element's sites, in the structure's order.", "The formation energy is relative to fcc Ag, rhombohedral Bi and trigonal Se.", "Our list of phases has no other structure of this formula, so none was compared."], "values": {"formation_energy_eV_per_atom": -0.121, "energy_above_hull_meV_per_atom": 59, "cohesive_energy_eV_per_atom": 2.81, "band_gap_eV": 0.0, "states_at_fermi_level_per_eV_per_atom": 0.67, "unenhanced_sommerfeld_coefficient_mJ_per_K2_per_mol_of_atoms": 1.58, "density_g_per_cm3": 7.35, "volume_Å3_per_atom": 23.29, "magnetic_order": "none", "formation_energy_with_spin_orbit_eV_per_atom": -0.103, "band_gap_with_spin_orbit_eV": 0.0, "states_at_fermi_level_with_spin_orbit_per_eV_per_atom": 0.65, "dimensions_of_bonding": 3, "is_polar": false, "nearest_neighbours_Å": {"Ag–Se": 2.63, "Bi–Se": 2.96}, "neighbours": {"Ag1": "3 Se at 2.63 Å and 3 Ag at 3.02 Å", "Ag2": "4 Se (3 at 2.64 to 2.81 and 1 at 3.52 Å) and 6 Ag at 2.84 to 3.13 Å", "Bi": "6 Se at 2.96 Å [BiSe₆ octahedron, angles 86 to 94°]", "Se": "5 Ag (4 at 2.63 to 2.81 and 1 at 3.52 Å) and 1 Bi at 2.96 Å"}, "shortest_distances_of_other_pairs_Å": {"Ag–Bi": 3.61}, "lowest_mixture_of_other_formulas": [{"formula": "Ag2Se", "space_group": "P2_12_12_1", "share_of_atoms": 0.667, "formation_energy_eV_per_atom": -0.132, "structure_is_from": "the Materials Project"}, {"formula": "AgBiSe2", "space_group": "R-3m", "share_of_atoms": 0.267, "formation_energy_eV_per_atom": -0.322, "structure_is_from": "the Materials Project"}, {"formula": "AgSe2", "space_group": "Pnnm", "share_of_atoms": 0.067, "formation_energy_eV_per_atom": -0.088, "structure_is_by_analogy": true}], "energy_above_that_mixture_meV_per_atom": 59}, "structure": {"cell": {"a": 7.416, "c": 22}, "sites": [["Ag", "6c", 0, 0, 0.4142], ["Ag", "18f", 0.038, 0.2603, 0.1422], ["Bi", "3a", 0, 0, 0], ["Se", "18f", 0.011, 0.6961, 0.7384]], "relaxed_in": "r²SCAN", "before_relaxation": {"source": "a calculated one from the Alexandria database", "space_group": "R-3", "cell": {"a": 7.529, "c": 21.971}, "sites": [["Ag", "6c", 0, 0, 0.4183], ["Ag", "18f", 0.0356, 0.258, 0.1412], ["Bi", "3a", 0, 0, 0], ["Se", "18f", 0.0088, 0.693, 0.7381]]}}, "notes_on_the_results": {"notes": ["DFT reaches this structure both by itself and after a learned potential has taken the relaxation's first steps. No distortion of lower symmetry was looked for, except any that an order of spins or orbitals brings, so the crystal may be unstable against one.", "Through its 3 Se, Ag1 shares edges with 3 Ag, and corners with 6 Ag (Ag–Se–Ag 86 to 136°) and 3 Bi. Through its 4 Se, Ag2 shares edges with 4 Ag and 1 Bi, and corners with 8 Ag (Ag–Se–Ag 70 to 136°) and 2 Bi. Through its 6 Se, Bi shares edges with 6 Ag, and corners with 18 Ag.", "No lower state came from starting with parallel spins.", "Its Fermi level lies about 0.1 eV below a gap of about 1.5 eV, with 1 hole between them for every 15 atoms."]}, "run_times": {"relaxation_and_ground_state": ["The learned potential PET-MAD, first guess at the structure, which DFT may not use (15 atoms): 14 s on 4 vCPUs (AMD EPYC).", "Our DFT code, r²SCAN single point, 3 runs (15 atoms): from 19 s (100 k-points, light settings) to 30 s (3×3×3 k-mesh, spin-polarised) on 4 vCPUs (Intel Xeon), summing to 78 s.", "Our DFT code, r²SCAN single point, 3 runs (15 atoms): from 10 s (100 k-points, spin-polarised, light settings) to 20 s (320 k-points) on 16 vCPUs (Intel Xeon), summing to 45 s.", "Our DFT code, r²SCAN relaxation, 2 runs (15 atoms): 10 s (100 k-points, 5 steps) and 14 s (50 k-points, 4 steps) on 16 vCPUs.", "Our DFT code, r²SCAN single point with band energies (15 atoms, 162 k-points, bands at 138 k-points): 39 s on 16 vCPUs (Intel Xeon).", "Our DFT code, r²SCAN single point with density of states (15 atoms, 4×4×4 k-mesh, 8×8×8 k-mesh for the density of states): 22 s on 16 vCPUs (Intel Xeon).", "Our DFT code, r²SCAN+SOC single point with density of states (15 atoms, 4×4×4 k-mesh, 8×8×8 k-mesh for the density of states): 57 s on 16 vCPUs (Intel Xeon).", "Together these used 56 vCPU-minutes."]}}